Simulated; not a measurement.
{"property": "formation energy and charge levels of a defect in a 2D semiconductor or insulator", "host": "monolayer PtSe₂ (1T)", "formula": "PtSe2", "defect": "Mo on a site of Pt", "symbol": "Mo_Pt", "series": ["Atoms on a site of Pt, in monolayer PtSe₂, with what is put in changing", "Monolayers with Mo on the site of a cation, with the host changing"], "method": "Plane-wave PAW DFT in our DFT code, on a free-standing monolayer that repeats only in its plane, with no symmetry and no vibrations. r²SCAN+rVV10 made 76 rough relaxations in a cell of 36 sites at one k-point, from different sites, remade bonds, random moves and net spins, and from the lowest neutral shapes among 120 relaxations in the learned potential PET-MAD and in another. r²SCAN+rVV10 relaxed the lowest few at each charge in the main cell of 75 sites at Γ, and HSE06, which has no dispersion here, relaxed the lowest few of those, and each charge's shape at the next. r²SCAN+rVV10 also tried HSE06's lowest. rev-vdW-DF2 relaxed only r²SCAN+rVV10's lowest, or failing that HSE06's. Each of these three functionals has its own lattice, which is held. Forces were brought under 0.025 eV/Å. The charges from −2 to +2 were tried. The screened hybrid is a single point on HSE06's structure. It is r²SCAN with a share of exact exchange that follows the sheet's calculated screening, from 6% at short range to 100% at long range. Spin–orbit coupling is only in the values that name it, which are single points with any moment along the normal. Each listed charge's lowest state in the main cell was tested by our DFT code's search for lower electronic states. A charged cell is corrected to a lone defect by our own form of the dielectric-slab correction (after Komsa and others, Phys. Rev. X 4, 031044), with r²SCAN+rVV10's static polarisabilities and the far atoms' potentials.", "lab_check_and_known_error": "This kind missed its lab check for levels, sites and ionisation energies, and passed it for the type of doping. The levels were measured by tunnelling in Mo and W dichalcogenides on substrates, while these sheets are free, and are themselves uncertain by 0.1 to 0.35 eV. With spin–orbit shifts added, HSE06's one-electron levels missed 21 measured depths by 0.30 eV on average (14% of the gap, against a mark of 10%), mostly by being shallower, and ordered 87% of clearly different pairs rightly. Its charge transition levels missed 12 by 0.29 eV (15%), the screened hybrid's by 0.27 (14%), and both ordered only 55% rightly. HSE06 had the measured type of doping in 24 of 26 cases, and the site, shape or spin in 10 of 14, some of them measured on thicker crystals, and two hosts' ionisation energies missed by 3% on average. Before doubtful measurements were set aside those were 25 of 29, 10 of 15 and, for three hosts, 6%. No formation energy was checked against a measurement. In r²SCAN+rVV10, and mostly in Mo and W dichalcogenides, a cell about twice as large moved formation energies and levels by 0.02 eV on average (under 1% of the mean energy or gap), though a shallow carrier's can move by 0.2. In that functional VASP repeated 49 formation energies to 0.02 eV on average (0.7% of their mean size), and 99 levels to under 0.01 eV (0.3% of the gap). In 59 cases from across this kind, a search with three times the starts found an HSE06 state that was over 0.1 eV lower (4% of a typical gap) at 10 of 195 charges, by up to 0.85 eV, though at none in a Mo or W dichalcogenide.", "definitions": "A defect counts as named while its guests stay near their sites and no other atom leaves its own by most of a bond. Other defects of the same atoms, such as swaps, weren't searched in full. Charge transition levels are thermodynamic, between the lowest shapes and spins found at each charge, and include the weakly screened energy of charging a sheet in vacuum. Of the band gaps, only the screened hybrid's and G₀W₀'s have that energy too, so a level just beyond another method's edge (a negative depth) can be inside a free sheet's gap. The screened hybrid's depths can be a few tenths of an eV too large, as its gap is mostly wider than G₀W₀'s and lacks spin–orbit coupling. A substrate or a dielectric would narrow the gap, and make donors and acceptors shallower. A carrier spreads over the cell if its mean weight on the outer half of the atoms is over 60% of that on all. A charge that is only such a carrier isn't counted, and a method that doesn't hold a charge has no value for its levels. A defect that is positive at mid-gap acts as a donor, and one that is negative as an acceptor, while a neutral one may still be a deep trap. There two charges are given where a level lies within 0.1 eV, and a neutral defect's spread carrier counts as given up. The screening length is 2π times the in-plane polarisability. One-electron levels are Kohn–Sham eigenvalues above that method's valence band, aligned by the far atoms with no charge correction. They're among the ten bands on either side of the last filled one, less those that spread over the cell. Without spin or spin–orbit coupling each holds two electrons. HSE06's solid reservoirs have r²SCAN+rVV10's cells, which are scaled to its own minimum unless they hold layers, chains or molecules. In a limit that is rich in one of the host's elements, the monolayer sets the other's, and no further compound is considered. A method in which the monolayer is unstable against its elements has no such limits. Heights count from the bent sheet, and nearest atoms are in Å from the defect's middle, with z along the normal. Moments are Hirshfeld's. A small v is a vacancy.", "notes": ["HSE06 suits metals poorly, so its formation energies that rest on metallic Pt are less sure, though the levels don't rest on that. In HSE06, r²SCAN+rVV10 and rev-vdW-DF2 that metal has a cohesion of about 4.9, 6.1 and 5.9 eV an atom.", "In r²SCAN+rVV10 the level to the charge +2 lies well inside the valence band, and isn't listed.", "At the charge -2, HSE06 didn't hold a further electron at the defect."], "host_values": {"lattice_constants_Å": {"HSE06": [3.692], "r²SCAN+rVV10": [3.684], "rev-vdW-DF2": [3.719]}, "bonds_in_HSE06_Å": {"Pt–Se": [2.5]}, "band_gap_eV": {"HSE06": 1.98, "screened hybrid": 2.47, "r²SCAN+rVV10": 1.57, "rev-vdW-DF2": 1.3, "r²SCAN+rVV10 with spin–orbit coupling": 1.4, "G₀W₀ from r²SCAN, on HSE06's structure": 2.35}, "valence_band_from_the_vacuum_eV": {"HSE06": -6.13, "screened hybrid": -6.44, "r²SCAN+rVV10": -5.95, "rev-vdW-DF2": -5.86, "r²SCAN+rVV10 with spin–orbit coupling": -5.75}, "static_screening_length_in_r²SCAN+rVV10_Å": 45.9, "formation_energy_eV_per_formula_unit": {"HSE06": -1.55, "r²SCAN+rVV10": -1.06, "rev-vdW-DF2": -0.88}}, "formation_energy_when_neutral_eV": {"from bcc Mo and fcc Pt": {"HSE06": 0.81, "r²SCAN+rVV10": 0.62, "rev-vdW-DF2": 0.94}, "on the two limits": "They are lower bounds, since a guest's own compounds with the host's elements may form first, which can raise them by several eV.", "Pt-rich, with Mo from bcc Mo": {"HSE06": 0.81, "r²SCAN+rVV10": 0.62, "rev-vdW-DF2": 0.94}, "Se-rich, with Mo from bcc Mo": {"HSE06": -0.74, "r²SCAN+rVV10": -0.44, "rev-vdW-DF2": 0.06}}, "charge_with_the_Fermi_level_at_mid_gap": {"HSE06": "0", "screened hybrid": "0", "r²SCAN+rVV10": "0", "rev-vdW-DF2": "0"}, "charges_stable_within_the_gap": {"HSE06": [1, 0, -1], "screened hybrid": [1, 0, -1]}, "charge_transition_levels": [{"transition": "(+1/0)", "from_the_vacuum_eV": {"HSE06": -5.76, "screened hybrid": -5.7, "r²SCAN+rVV10": -5.6, "rev-vdW-DF2": -5.4, "r²SCAN+rVV10 with spin–orbit coupling": -5.6}, "above_the_valence_band_eV": {"HSE06": 0.38, "screened hybrid": 0.74, "r²SCAN+rVV10": 0.35, "rev-vdW-DF2": 0.46, "r²SCAN+rVV10 with spin–orbit coupling": 0.15}, "below_the_conduction_band_eV": {"HSE06": 1.6, "screened hybrid": 1.74, "r²SCAN+rVV10": 1.22, "rev-vdW-DF2": 0.84, "r²SCAN+rVV10 with spin–orbit coupling": 1.25}}, {"transition": "(0/-1)", "from_the_vacuum_eV": {"HSE06": -4.94, "screened hybrid": -4.9, "r²SCAN+rVV10": -4.8, "rev-vdW-DF2": -4.62, "r²SCAN+rVV10 with spin–orbit coupling": -4.79}, "above_the_valence_band_eV": {"HSE06": 1.2, "screened hybrid": 1.54, "r²SCAN+rVV10": 1.15, "rev-vdW-DF2": 1.24, "r²SCAN+rVV10 with spin–orbit coupling": 0.96}, "below_the_conduction_band_eV": {"HSE06": 0.78, "screened hybrid": 0.93, "r²SCAN+rVV10": 0.42, "rev-vdW-DF2": 0.07, "r²SCAN+rVV10 with spin–orbit coupling": 0.44}}], "agreement_of_the_methods": "HSE06, r²SCAN+rVV10 and rev-vdW-DF2 agree on the sign of the formation energy from the elements, and span 0.32 eV, or 34% of the largest. HSE06, screened hybrid, r²SCAN+rVV10 and rev-vdW-DF2 agree on its charge at mid-gap. From the vacuum, the 4 functionals' (+1/0) levels span 0.36 eV, or 18% of HSE06's gap. From the vacuum, the 4 functionals' (0/-1) levels span 0.32 eV, or 16% of HSE06's gap.", "states": [{"charge": 1, "method": "HSE06", "net_spin_μB": 1, "structure": "One Mo lies 0.09 Å along the normal and 0.51 Å sideways from a site of Pt, with 6 Se at 2.40, 2.50 (×2), 2.64 (×2) and 2.79 Å and 2 Pt at 3.17 Å.", "largest_moments_μB": ["Mo 1.04"], "Bader_charges_e": ["Mo +1.31"], "one_electron_levels_in_the_gap_eV": {"HSE06": ["0.03: up, filled, 89% on Se, 8% on Pt", "1.47: up, empty, 46% on Se, 38% on Mo, 17% on Pt", "1.56: up, empty, 48% on Se, 37% on Mo, 16% on Pt", "1.78: up, empty, 61% on Se, 32% on Pt, 7% on Mo", "1.84: up, empty, 61% on Se, 32% on Pt, 7% on Mo", "1.69: down, empty, 45% on Se, 28% on Mo, 27% on Pt", "1.72: down, empty, 58% on Se, 32% on Pt, 10% on Mo", "1.77: down, empty, 58% on Se, 30% on Pt, 12% on Mo", "1.94: down, empty, 58% on Se, 31% on Pt, 11% on Mo"], "r²SCAN+rVV10 with spin–orbit coupling": ["0.84: empty", "0.95: empty", "1.08 (×2): empty", "1.13: empty", "1.17: empty", "1.20: empty", "1.30 (×2): empty", "1.36: empty"]}, "charge_correction_eV": 0.73, "nearest_atoms": ["Mo 0.00 0.00 -0.11", "Se 2.12 -1.22 1.23", "Se -1.55 0.90 -1.71", "Se 2.20 0.84 -1.31", "Se 0.38 -2.32 -1.31", "Se 0.46 1.92 1.43", "Se -1.43 -1.35 1.43", "Pt -3.16 -0.26 -0.05", "Pt -1.36 2.87 -0.05", "Pt 2.23 -3.40 -0.01", "Pt 4.06 -0.23 -0.01", "Pt 2.28 2.95 0.03", "Pt -1.41 -3.45 0.03"]}, {"charge": 0, "method": "HSE06", "net_spin_μB": 2, "structure": "One Mo lies 0.33 Å sideways from a site of Pt, with 6 Se at 2.49 (×2), 2.62 (×2) and 2.67 (×2) Å and 1 Pt at 3.23 Å.", "largest_moments_μB": ["Mo 1.79"], "Bader_charges_e": ["Mo +1.32"], "one_electron_levels_in_the_gap_eV": {"HSE06": ["0.19: up, filled, 70% on Se, 18% on Mo, 13% on Pt", "1.67: up, empty, 44% on Se, 40% on Mo, 16% on Pt", "1.92: up, empty, 62% on Se, 36% on Pt", "1.91: down, empty, 61% on Se, 37% on Pt"], "r²SCAN+rVV10 with spin–orbit coupling": ["0.10: filled", "0.24: filled", "1.05: empty", "1.28 (×2): empty"]}, "nearest_atoms": ["Mo 0.00 0.00 0.00", "Se 2.10 -1.05 1.28", "Se 2.10 1.04 -1.28", "Se -1.57 1.21 -1.52", "Se -1.57 -1.21 1.51", "Se 0.25 -2.22 -1.36", "Se 0.25 2.22 1.36", "Pt -3.23 0.00 0.00", "Pt -1.53 3.25 -0.05", "Pt -1.54 -3.26 0.05", "Pt 3.97 0.00 0.00", "Pt 2.13 -3.19 -0.01", "Pt 2.13 3.19 0.01"]}, {"charge": -1, "method": "HSE06", "net_spin_μB": 3, "structure": "One Mo lies on a site of Pt, with 6 Se at 2.61 Å.", "largest_moments_μB": ["Mo 2.46"], "Bader_charges_e": ["Mo +1.25"], "one_electron_levels_in_the_gap_eV": {"HSE06": ["0.19 (×2): up, filled, 85% on Se, 12% on Pt", "0.26: up, filled, 48% on Mo, 36% on Se, 16% on Pt", "0.33 (×2): up, filled, 46% on Se, 41% on Mo, 13% on Pt", "0.20 (×2): down, filled, 86% on Se, 12% on Pt"], "r²SCAN+rVV10 with spin–orbit coupling": ["0.04 (×2): filled", "0.23 (×2): filled", "0.35: filled", "0.38: filled", "0.44: filled"]}, "charge_correction_eV": 0.77, "nearest_atoms": ["Mo 0.00 0.00 0.00", "Se 0.00 -2.23 -1.37", "Se 0.00 2.23 1.37", "Se 1.93 1.11 -1.37", "Se 1.93 -1.11 1.37", "Se -1.93 -1.11 1.37", "Se -1.93 1.11 -1.37", "Pt -1.85 3.21 0.00", "Pt 1.85 -3.21 0.00", "Pt 3.70 0.00 0.00", "Pt 1.85 3.21 0.00", "Pt -1.85 -3.21 0.00", "Pt -3.70 0.00 0.00"]}], "lowest_neutral_shapes_of_the_search": [{"method": "r²SCAN+rVV10, roughly, in the small cell", "above_the_lowest_eV": 0.0, "net_spin_μB": 2, "structure": "One Mo lies 0.35 Å sideways from a site of Pt, with 6 Se at 2.50 (×2), 2.62 (×2), 2.67 and 2.70 Å and 1 Pt at 3.21 Å."}, {"method": "r²SCAN+rVV10, roughly, in the small cell", "above_the_lowest_eV": 0.32, "net_spin_μB": 0, "structure": "One Mo lies 0.09 Å along the normal and 0.53 Å sideways from a site of Pt, with 6 Se at 2.42, 2.48 (×2), 2.64 (×2) and 2.83 Å and 2 Pt at 3.17 Å."}, {"method": "r²SCAN+rVV10, roughly, in the small cell", "above_the_lowest_eV": 0.55, "net_spin_μB": 4, "structure": "One Mo lies on a site of Pt, with 6 Se at 2.61 (×4) and 2.63 (×2) Å."}], "run_times": ["r²SCAN+rVV10 single point in our DFT code (36 atoms): 16 s on 4 vCPUs (AMD EPYC).", "r²SCAN+rVV10 rough relaxations of the search, up to eight in turn, in our DFT code, 19 runs (36 atoms): 83 to 2,160 s each on 4 vCPUs (AMD EPYC, Intel Xeon).", "relaxations with a learned potential, and not DFT (36 atoms): 6 s on one shared H100.", "relaxations with the learned potential PET-MAD, and not DFT (36 atoms): 84 s on 16 vCPUs (AMD EPYC).", "r²SCAN+rVV10 single point in our DFT code, 5 runs (75 atoms): 33 to 118 s each on 16 vCPUs (AMD EPYC, Intel Xeon).", "r²SCAN+rVV10 relaxation in our DFT code, 10 runs (75 atoms): 65 to 424 s each on 16 vCPUs (AMD EPYC, Intel Xeon).", "HSE06 single point in our DFT code (75 atoms): 15 s on one H200.", "HSE06 relaxation in our DFT code, 8 runs (75 atoms): 15 to 32 s each on one H100.", "HSE06 search for a lower electronic state in our DFT code, 3 runs (75 atoms): 26 to 30 s each on one H100.", "r²SCAN+rVV10 search for a lower electronic state in our DFT code, 3 runs (75 atoms): 191 to 290 s each on 16 vCPUs (AMD EPYC, Intel Xeon).", "screened hybrid single point in our DFT code (75 atoms): 23 s on one H200.", "screened hybrid single point with a search for a lower electronic state in our DFT code, 3 runs (75 atoms): 81 to 95 s each on one H100.", "rev-vdW-DF2 single point in our DFT code (75 atoms): 21 s on 16 vCPUs (AMD EPYC).", "rev-vdW-DF2 relaxation with a search for a lower electronic state in our DFT code, 3 runs (75 atoms): 91 to 139 s each on 16 vCPUs (AMD EPYC).", "r²SCAN+rVV10 spin–orbit single point in our DFT code (75 atoms): 12 s on one H100.", "r²SCAN+rVV10 spin–orbit single point with a search for a lower electronic state in our DFT code, 3 runs (75 atoms): 29 to 33 s each on one H100."]}